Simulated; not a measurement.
{"formula": "Na2HgSnI6", "space_group": "R3", "property": "Bader charges", "method": {"name": "r²SCAN+rVV10, with Bader's analysis of the density", "program": "our DFT code", "known_error": "In our tests on over 100 crystals, our DFT code's and VASP's mean charges of an element differed by 0.01 e in the median, and by about 0.3 e at most, in perchlorates, where our DFT code's match a calculation with all the electrons."}, "notes": ["Sites are numbered by element in the order of the structure's list, and are given only where an element's atoms differ by 0.05 e or more.", "A Bader charge is not an oxidation state: in a salt it's usually smaller, and in an alloy it also counts how the atoms share the space.", "Our own script averages the atoms' charges, and gives any maximum of the density on a bond between two like atoms of a non-metal or metalloid to those atoms.", "The values leave out spin–orbit coupling.", "The remaining notes are on the crystal's structure and ground state.", "The gap of a halide in r²SCAN+rVV10 is typically 25 to 35% too narrow, by our tests."], "structure": {"cell": {"a": 7.83, "c": 21.977}, "sites": [["Na", "3a", 0, 0, 0], ["Na", "3a", 0, 0, 0.4824], ["Hg", "3a", 0, 0, 0.2411], ["Sn", "3a", 0, 0, 0.8022], ["I", "9b", 0.0029, 0.6573, 0.0693], ["I", "9b", 0.0103, 0.3219, 0.5768]], "relaxed_in": "r²SCAN+rVV10", "starting_structure": "a calculated one from the Alexandria database"}, "values": {"mean_charges_e": {"Na": 0.86, "Hg": 0.48, "Sn": 0.95, "I": -0.53}, "charges_of_unlike_sites_e": {"I1": -0.64, "I2": -0.41}, "mean_basin_volumes_Å3": {"Na": 10.1, "Hg": 30.5, "Sn": 26.7, "I": 51.8}}, "ground_state": {"method": "r²SCAN+rVV10", "program": "our DFT code", "energy_above_hull_meV_per_atom": 41, "magnetic_order": "none"}, "run_times": {"this_property": ["Our DFT code, r²SCAN+rVV10 single point with Bader charges (10 atoms, 100 k-points): 26 s on 4 vCPUs (AMD EPYC)."]}}